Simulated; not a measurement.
{"material": "4 layers of BN, stacked as Ab Bc Ca Ab", "series": ["4 layers of BN: the stacking changes", "BN in rhombohedral (ABC) stacking: the number of layers changes"], "method": "Plane-wave PAW DFT in VASP, with static nuclei and a dipole correction, for a free-standing stack. It's relaxed in r²SCAN+rVV10 at 550 eV and 15×15 k-points, and again in each of rev-vdW-DF2, optB86b-vdW and LDA, on that method's own lattice. The lattice is the lone layer's. HSE06-D3(BJ) gives single points on the r²SCAN+rVV10 structures, at 450 eV and 12×12 k-points. Levels are generalised Kohn–Sham ones, on the mesh and the lines of symmetry, or for HSE06 on its mesh and at the main method's edges and valleys. Spin–orbit coupling is left out unless it's named, and starts with spin were tried in r²SCAN+rVV10. Each layer's type of structure is assumed, and it may never have been made in that form. The stacking is chosen, and keeps its threefold symmetry. It needn't be the lowest. The FFT grids are set by hand, so that compared runs share them, and VASP warns wherever one is under its accurate size.", "definitions": "A stacking's letters are its planes' sites from the bottom, with capitals for the anions and a space between layers. Two layers are parallel if the sites run the same way from the first plane of each to its second. The binding energy is against the layers alone on the same lattice, per area of one interface, and a spacing is between the facing planes of atoms. The potential's step is the electrostatic potential in the vacuum above less that below, and so is positive where the dipole points up. An electron's vacuum level is that much higher below than above. The polarisation is the dipole per area, which is ε₀ times the step. The moved electrons are those that cross the middle of a gap as the layers are put together.", "known_errors": ["Against measurements, r²SCAN+rVV10's mean absolute error, as a share of their mean, is 16% for the steps of BN's and four dichalcogenides' parallel stacks of 2 to 6 layers (chiefly Wang et al., arXiv:2108.07659, and Cao et al., arXiv:2407.20303; 14 values, mostly too low; 18% in changes between like cases, with 13 of 16 the right way; mark met); 0.3% for hexagonal layers' lattice constants, against their bulk crystals' (11 values, mostly too high; 2.2% in changes between like cases, with 53 of 53 the right way; mark met); 1.6% for the distances between layers' middles, against their bulk crystals' (13 values, mostly too high; 3.4% in changes between like cases, with 67 of 67 the right way; mark met). The marks are our own, and were set beforehand.", "r²SCAN+rVV10's steps are 10% off measured ones in bilayers and 20% in thicker stacks, for BN and dichalcogenides. It puts MoS₂'s above those of WS₂, MoSe₂ and WSe₂, where the one study of all four puts it lowest.", "The LDA has no long-range dispersion. Its binding energies in an early sample of bilayers differ from r²SCAN+rVV10's by 34% (144 cases, mostly below, and 50% at worst).", "Band edges and gaps weren't checked against measurements. These methods' gaps, HSE06's included, are usually under a free layer's quasiparticle gap."], "layers": [{"layer": "BN", "structure": "a flat honeycomb", "r²SCAN+rVV10": {"own_lattice_constant_A": 2.498, "strain_percent": 0.0, "size_of_its_own_step_V": 0.0}}], "each_layer_against_the_one_below": ["parallel", "parallel", "parallel"], "lattice_constant_A": {"r²SCAN+rVV10": 2.498, "rev-vdW-DF2": 2.509, "optB86b-vdW": 2.51, "LDA": 2.489}, "binding_energy_meV_per_A2": {"r²SCAN+rVV10": 21.23, "LDA": 10.28}, "spacings_from_the_bottom_A": {"r²SCAN+rVV10": [3.278, 3.267, 3.278], "rev-vdW-DF2": [3.273, 3.262, 3.273], "optB86b-vdW": [3.259, 3.25, 3.259], "LDA": [3.228, 3.234, 3.228]}, "potential's_step_mV": {"r²SCAN+rVV10": 362.4, "rev-vdW-DF2": 415.7, "optB86b-vdW": 430.7, "LDA": 446.1, "HSE06-D3(BJ)": 343.3}, "methods_agree_on_its_sign": "yes", "polarisation_pC_per_m": {"r²SCAN+rVV10": 3.209, "rev-vdW-DF2": 3.681, "optB86b-vdW": 3.813, "LDA": 3.95, "HSE06-D3(BJ)": 3.04}, "rise_of_the_mean_potential_at_the_atoms_from_each_layer_to_the_next_mV": {"r²SCAN+rVV10": [142.5, 123.3, 94.0], "rev-vdW-DF2": [162.6, 141.3, 108.0], "rev-vdW-DF2 with spin–orbit coupling": [162.6, 141.3, 108.0], "optB86b-vdW": [163.0, 146.1, 117.9], "LDA": [163.2, 147.5, 131.3], "HSE06": [133.7, 116.9, 90.2]}, "electrons_moved_up_across_each_gap_1e12_per_cm2": {"r²SCAN+rVV10": [-3.26, -3.18, -2.93]}, "gap_eV": {"r²SCAN+rVV10": 4.681, "rev-vdW-DF2": 4.03, "rev-vdW-DF2 with spin–orbit coupling": 4.03, "optB86b-vdW": 4.034, "LDA": 3.893, "HSE06": 5.425}, "valence_and_conduction_edges_against_the_vacuum_above_eV": {"r²SCAN+rVV10": [-5.731, -1.05], "rev-vdW-DF2": [-5.622, -1.593], "rev-vdW-DF2 with spin–orbit coupling": [-5.622, -1.593], "optB86b-vdW": [-5.577, -1.543], "LDA": [-5.691, -1.798], "HSE06": [-6.28, -0.855]}, "their_places": {"r²SCAN+rVV10": ["K, with 100%, 0%, 0% and 0% on the layers from the bottom", "M, with 5%, 22%, 42% and 31% on the layers from the bottom"], "rev-vdW-DF2 with spin–orbit coupling": ["K, with 100%, 0%, 0% and 0% on the layers from the bottom", "M, with 4%, 19%, 41% and 36% on the layers from the bottom"], "HSE06": ["K, with 100%, 0%, 0% and 0% on the layers from the bottom", "M, with 6%, 22%, 41% and 31% on the layers from the bottom"]}, "r²SCAN+rVV10_structure": {"cell_A": [[2.1632, -1.2489, 0.0], [2.1632, 1.2489, 0.0], [0.0, 0.0, 24.0]], "fractional_positions": {"N": "0.0000 0.0000 0.2953; 0.3333 0.3333 0.4319; 0.6667 0.6667 0.5680; 0.0000 0.0000 0.7047", "B": "0.3333 0.3333 0.2954; 0.6667 0.6667 0.4320; 0.0000 0.0000 0.5681; 0.3333 0.3333 0.7046"}}, "run_times": ["r²SCAN+rVV10 relaxation in VASP, 3 runs (2 atoms): 38 to 69 s each on 8 vCPUs (AMD EPYC).", "r²SCAN+rVV10 relaxation in VASP (8 atoms): 329 s on 16 vCPUs (Intel Xeon).", "r²SCAN+rVV10 single point and bands in VASP (8 atoms): 84 s on 32 vCPUs (AMD EPYC).", "rev-vdW-DF2 relaxation in VASP, 3 runs (2 to 8 atoms): 31 to 284 s each on 8 vCPUs (AMD EPYC).", "rev-vdW-DF2 single point and bands in VASP (8 atoms): 94 s on 16 vCPUs (AMD EPYC).", "rev-vdW-DF2 single point and bands with spin–orbit coupling in VASP (8 atoms): 239 s on 32 vCPUs (Intel Xeon).", "optB86b-vdW relaxation in VASP, 3 runs (2 to 8 atoms): 43 to 403 s each on 8 vCPUs (AMD EPYC, Intel Xeon).", "optB86b-vdW single point and bands in VASP (8 atoms): 72 s on 16 vCPUs (AMD EPYC).", "LDA relaxation in VASP, 3 runs (2 to 8 atoms): 16 to 99 s each on 8 vCPUs (AMD EPYC).", "LDA single point and bands in VASP (8 atoms): 67 s on 16 vCPUs (AMD EPYC).", "r²SCAN+rVV10 single points with spin in VASP (8 atoms): 309 s on 16 vCPUs (Intel Xeon).", "r²SCAN+rVV10 single points of the layers, together and alone, in VASP (8 atoms): 281 s on 16 vCPUs (AMD EPYC).", "HSE06-D3(BJ) single point in VASP (8 atoms): 409 s on 32 vCPUs (AMD EPYC)."]}